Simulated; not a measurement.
{"series": "MoOBr4*, on the clean faces of conductors", "what_changes": "the face", "about": "These values are gathered from the members' own records, and the series may have further members that aren't given here. A pair of members is compared in the methods that have both. The methods disagree on it if two put it in opposite orders, each by more than any stated margin, and it's otherwise too close to tell if one is within that margin. Signs are counted likewise. A percentage is null where the mean size is within the margin. Agreement between methods doesn't show that they're right.", "quantities": [{"quantity": "the energy of MoOBr4(g) → MoOBr4*, in eV", "methods_and_checks": ["Plane-wave PAW DFT. rev-vdW-DF2 made the structures and vibrations, from starts that learned potentials proposed, and r²SCAN+rVV10, optB88-vdW and RPBE are single points on those structures. optB88-vdW is close kin to rev-vdW-DF2, so their agreement shows little, and RPBE has no dispersion, so it binds large fragments too weakly. A star marks what is adsorbed. Each fragment is alone in its cell on a clean face, where a film that grows is crowded and rough. Energies are electronic, with no zero-point energy unless they say so. Against 9 binding energies of H, O and small molecules on Ru, Rh and Ir, derived from measurements, the mean absolute error was 0.33 eV (29% of the mean size) in rev-vdW-DF2, 0.49 (43%) in r²SCAN+rVV10, 0.33 (29%) in optB88-vdW and 0.29 (25%) in RPBE. In rev-vdW-DF2, all of them were too strong. RPBE's error is mostly that of NH₃ and two alkanes, which it binds too weakly or not at all. In rev-vdW-DF2, 7 differences between them of over 0.2 eV (0.61 on average) were 25% off, and 100% had the right sign. So rev-vdW-DF2 missed our pass mark (0.2 eV and 25%, with differences under 50% off and 85% right in sign). Trends between faces are barely tested. No measured case had a halogen, a precursor or a large ligand, or was on Mo or a compound. In all 26 whole reactions that were checked against tabulated enthalpies (of metal halides, carbonyls and RuO₄), all four methods put the way from the gaseous precursor to the film too far uphill, by a mean 1.6 to 1.9 eV a molecule (47% to 57% of the mean size). Their spread doesn't show this error, and how it's shared among the steps is unknown."], "members": [{"member": "Mo(110)", "note": "In DFT 3 of its 4 starts didn't stay whole, and the lowest of those became MoBr* + 3 Br* + O*, so this minimum may be a high and short-lived one, whose energy is no guide to how strongly the face binds it.", "rev-vdW-DF2": -6.52, "r²SCAN+rVV10": -7.23, "optB88-vdW": -6.45, "RPBE": -4.28}, {"member": "Mo(321)", "note": "In DFT 3 of its 4 starts didn't stay whole, and the lowest of those became MoOBr* + 3 Br*, so this minimum may be a high and short-lived one, whose energy is no guide to how strongly the face binds it.", "rev-vdW-DF2": -6.6, "r²SCAN+rVV10": -7.34, "optB88-vdW": -6.51, "RPBE": -4.45}, {"member": "Mo₃Si(110)", "rev-vdW-DF2": -3.8, "r²SCAN+rVV10": -4.0, "optB88-vdW": -3.8, "RPBE": -1.87}, {"member": "Mo₅Si₃(110)", "rev-vdW-DF2": -3.86, "r²SCAN+rVV10": -4.22, "optB88-vdW": -3.76, "RPBE": -1.83}, {"member": "hexagonal MoSi₂(10-11)", "note": "It moves an atom of the slab by 0.96 Å, so it doesn't simply lie on the face as that was cut.", "rev-vdW-DF2": -3.46, "r²SCAN+rVV10": -4.05, "optB88-vdW": -3.46, "RPBE": -1.5}, {"member": "tetragonal MoSi₂(110)", "rev-vdW-DF2": -5.56, "r²SCAN+rVV10": -5.79, "optB88-vdW": -5.52, "RPBE": -3.54}, {"member": "tetragonal MoSi₂(112)", "note": "It moves an atom of the slab by 1.15 Å, so it doesn't simply lie on the face as that was cut. In DFT 2 of its 5 starts didn't stay whole, and the lowest of those became MoOBr* + 3 Br*, so this minimum may be a high and short-lived one, whose energy is no guide to how strongly the face binds it.", "rev-vdW-DF2": -3.45, "r²SCAN+rVV10": -3.99, "optB88-vdW": -3.56, "RPBE": -1.87}, {"member": "β-Mo₂N(001)", "rev-vdW-DF2": -6.46, "r²SCAN+rVV10": -7.17, "optB88-vdW": -6.47, "RPBE": -4.39}], "agreement": {"margin": 0.05, "all methods but RPBE": {"on_each_member's_sign": {"agree": 8, "disagree": 0}, "on_each_pair's_order": {"agree": 22, "disagree": 1, "too_close_to_tell": 5}}, "all methods": {"on_each_member's_sign": {"agree": 8, "disagree": 0}, "on_each_pair's_order": {"agree": 21, "disagree": 2, "too_close_to_tell": 5}}, "r²SCAN+rVV10 against rev-vdW-DF2": {"on_each_member's_sign": {"agree": 8, "disagree": 0}, "on_each_pair's_order": {"agree": 25, "disagree": 0, "too_close_to_tell": 3}, "mean_difference": -0.51, "mean_absolute_difference_as_percent_of_the_mean_size": 10.3, "mean_absolute_difference_in_changes_between_members_as_percent_of_their_mean_size": 15.5}, "optB88-vdW against rev-vdW-DF2": {"on_each_member's_sign": {"agree": 8, "disagree": 0}, "on_each_pair's_order": {"agree": 24, "disagree": 0, "too_close_to_tell": 4}, "mean_difference": 0.0225, "mean_absolute_difference_as_percent_of_the_mean_size": 1.1, "mean_absolute_difference_in_changes_between_members_as_percent_of_their_mean_size": 4.7}, "RPBE against rev-vdW-DF2": {"on_each_member's_sign": {"agree": 8, "disagree": 0}, "on_each_pair's_order": {"agree": 23, "disagree": 1, "too_close_to_tell": 4}, "mean_difference": 2.0, "mean_absolute_difference_as_percent_of_the_mean_size": 40.2, "mean_absolute_difference_in_changes_between_members_as_percent_of_their_mean_size": 12.9}}}]}